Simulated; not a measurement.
{"formula": "GaAlO3", "space_group": "R32", "property": "point defect", "of": {"defect": "Mg on Al's site"}, "method": {"name": "HSE06 supercell at one k-point, with the atoms relaxed from where r²SCAN left them after a search in PBEsol, and corrected for its size, with r²SCAN's changes of energy in a larger supercell of 190 atoms", "program": "VASP 6.6.1, with our DFT code for the band gap and the permittivities, and pydefect 0.10.1 for the correction", "known_error": "Only two deep acceptors' levels were checked, which were 0.06 and 0.13 eV deeper than measured; it binds localised holes less deeply than our study in r²SCAN, by up to 2 eV in the widest gaps; those tests had no larger supercell and no relaxation in the hybrid."}, "notes": ["Charges from +1 to −1 were calculated, in a supercell of 80 atoms whose images lie 9.8 Å apart. There, at one mean-value k-point, away from Γ, VASP relaxed 14 defect structures with PBEsol, and then, with r²SCAN, the best at each charge that the defect held. A relaxation stops, often at its first step in the second functional, once it is predicted to gain under 4 meV more in the first or 8 meV in the second, and that gain is counted. One that runs out of steps may have up to 50 meV left. The size correction (after Kumagai and Oba) uses a static permittivity of 10.7 to 14.9 by axis.", "This Mg has no valence electron left to give once the defect's charge is −1, so at +1 the further holes are on the host's atoms, some of which may have formed a new bond. Only the nearest neighbours are listed, so longer bonds may be left out.", "The remaining notes are on the crystal's structure and ground state.", "The gap in r²SCAN is typically 20 to 30% too narrow, by our tests."], "caution": "Some of these results are doubtful; see the notes after them.", "values": {"host_band_gap_eV": 6.03, "stable_charges": null, "transition_levels": [{"charges": "+1/-1", "above_valence_band_eV": null, "below_conduction_band_eV": null}]}, "structure": {"cell": {"a": 4.876, "c": 13.212}, "sites": [["Ga", "6c", 0, 0, 0.1043], ["Al", "6c", 0, 0, 0.3971], ["O", "9d", 0.3165, 0, 0], ["O", "9e", 0.7055, 0, 0.5]], "relaxed_in": "r²SCAN", "starting_structure": "an ordered model of a disordered alloy, made by putting other elements into a structure from the Materials Project or the Crystallography Open Database and relaxing it with the learned potential PET-OMat"}, "ground_state": {"method": "r²SCAN", "program": "our DFT code", "energy_above_hull_meV_per_atom": 20, "magnetic_order": "none"}, "notes_on_the_results": {"notes": ["VASP then relaxed the perfect cell and three of the defect's structures in HSE06, on the same lattice. The perfect cell's atoms hardly moved. The valence-band top is the perfect cell's highest level, moved by r²SCAN's step from its k-point to the true top. The gap of 6.03 eV is HSE06's by our DFT code on r²SCAN's structure, plus the 0.01 eV by which relaxing widened it at the cell's k-point.", "With r²SCAN, VASP also relaxed the states that are stable or nearly so in a larger supercell, of 190 atoms whose images lie 13.0 Å apart, and corrected them likewise. That changed their energies by +0.06 eV at +1, −0.01 eV at 0 and −0.04 eV at −1. HSE06 wasn't run in that cell, and its energies at those charges are given the same changes.", "As the Fermi level rises through the gap, the defect's charge seems to go from +1 to −1. (+1/−1) isn't settled: at a charge of 0, the study in r²SCAN, with self-interaction taken out, traps its hole, and the hybrid binds it less than that study does, and by under 0.6 eV if at all, starting from a structure from that study. Whatever that state's energy, the charges +1 and −1 cross 0.66 eV above the valence-band top and 5.37 eV below the conduction-band bottom, so the acceptor level is at least that deep. The charge of +1 may not be stable at all, since the state at a charge of 0 may lie lower.", "Counting from the valence-band top, the study from r²SCAN's energies, in HSE06's gap of 6.02 eV on r²SCAN's structure, has (+1/0) unsettled at 0.04 eV; (0/−1) at 1.19 eV. That study's energy at a charge of 0 isn't plain r²SCAN's, whose self-interaction tends to spread a carrier. The trapped hole's energy is taken from its orbital, as calculated in the same structure without that carrier.", "At a charge of −1, it has 6 O at 1.97 to 2.10 Å, where Al had 6 O at 1.87 to 1.98 Å. At a charge of +1, it has 6 O at 1.88 to 2.19 Å, where Al had 6 O at 1.87 to 1.98 Å, and 2 O atoms have moved 0.6 to 0.8 Å off their sites.", "The defect's own relaxation in HSE06 gained 0.03 eV at +1 and 0.01 eV at −1. With self-interaction taken out, the study in r²SCAN traps a hole 1.19 eV from the valence-band top, at a charge of 0. Methods can differ by half an eV or more on such a carrier, even on one structure.", "These further numbers aren't settled. A state at a charge of 0 isn't counted, since a carrier is bound less than in r²SCAN with its self-interaction taken out. If it is counted, then by HSE06's own states, at +1, 0 and −1, the metastable (0/−1) lies 0.57 eV above the valence-band top.", "HSE06 often makes so wide a gap too narrow, by a few tenths of an eV or, in the widest, by over 2 eV, so levels may lie further from one edge or both than is given, and one just inside the true gap may be missed."]}, "run_times": {"this_property": ["Our DFT code, r²SCAN single point (10 atoms, 100 k-points): 5 s on 4 vCPUs (AMD EPYC).", "Our DFT code, HSE06 single point with band energies (10 atoms, 4×4×4 k-mesh, bands at 3 k-points): 18 s on 16 vCPUs (AMD EPYC).", "Our DFT code, r²SCAN single point with band energies (10 atoms, 6×6×6 k-mesh, bands at 4 k-points): 8 s on 4 vCPUs (AMD EPYC).", "Our DFT code, r²SCAN DFPT Γ-point phonons, permittivity and Born charges with their ground state (10 atoms, 100 k-points, further k-points of its own for the field's response): 11 s on 16 vCPUs (AMD EPYC).", "pydefect, finite-size charge corrections, 22 runs: 2 to 3 s each on 4 vCPUs (AMD EPYC), summing to 57 s.", "Its runs, timed or not, include those on the perfect crystal, and the semilocal search for the defect's structures."]}}